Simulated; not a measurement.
{"formula": "Ra2YO3Cl", "space_group": "P4/nmm", "property": "relaxed structure and formation energy", "method": {"name": "r²SCAN", "program": "dft", "known_error": "On oxides and halides in our tests, it missed measured formation enthalpies by 0.07 eV per atom and volumes by 1% on average."}, "notes": ["A learned potential took the relaxation's first steps, and DFT finished it. No distortion of lower symmetry was looked for, except any that an order of spins or orbitals brings, so the crystal may be unstable against one.", "The values with spin–orbit coupling rest on a further run, with no atom moved. All the others leave it out.", "The hull is built from a list of measured and predicted phases of these elements, in the same method. Most of those were relaxed by a learned potential and then loosely by DFT, which in a few left the potential's cell as it was.", "In our tests the cohesive energies of 22 transition metals missed by 0.4 eV per atom on average, and a compound carries its elements' errors in proportion.", "A label such as Ra1 counts that element's sites, in the structure's order.", "The formation energy is relative to bcc Ra, hcp Y (ferromagnetic in r²SCAN, unlike the real metal; the moments lower that metal by about 40 meV per Y atom), O₂ molecules and Cl₂ molecules.", "Our list of phases has no other structure of this formula, so none was compared.", "Nearly all the compounds of Ra from which the hull is built are copies of like elements' compounds, so a missing competing phase is likelier than usual.", "Radium has no stable isotope, so this crystal is radioactive.", "The gap in r²SCAN is typically 20 to 30% too narrow, by our tests."], "structure": {"origin_choice": 2, "cell": {"a": 4.453, "c": 15.28}, "sites": [["Ra", "2c", 0.25, 0.25, 0.0953], ["Ra", "2c", 0.25, 0.25, 0.3532], ["Y", "2c", 0.25, 0.25, 0.7822], ["O", "2c", 0.25, 0.25, 0.9225], ["O", "4f", 0.75, 0.25, 0.2395], ["Cl", "2c", 0.25, 0.25, 0.5773]], "relaxed_in": "r²SCAN", "before_relaxation": {"source": "a guess, made by putting other elements into another crystal's structure, with its cell estimated from like compounds, by learned potentials and a fit to DFT's volumes", "space_group": "P4/nmm", "origin_choice": 2, "cell": {"a": 4.494, "c": 15.298}, "sites": [["Ra", "2c", 0.25, 0.25, 0.0939], ["Ra", "2c", 0.25, 0.25, 0.3534], ["Y", "2c", 0.25, 0.25, 0.7807], ["O", "2c", 0.25, 0.25, 0.922], ["O", "4f", 0.75, 0.25, 0.2407], ["Cl", "2c", 0.25, 0.25, 0.5779]]}}, "values": {"formation_energy_eV_per_atom": -3.166, "energy_above_hull_meV_per_atom": 0, "cohesive_energy_eV_per_atom": 5.58, "band_gap_eV": 4.02, "gap_is_direct": false, "least_direct_gap_eV": 4.05, "density_g_per_cm3": 6.85, "volume_Å3_per_atom": 21.64, "magnetic_order": "none", "formation_energy_with_spin_orbit_eV_per_atom": -3.165, "band_gap_with_spin_orbit_eV": 4.02, "least_direct_gap_with_spin_orbit_eV": 4.02, "dimensions_of_bonding": 3, "is_polar": false, "nearest_neighbours_Å": {"Y–O": 2.14, "Ra–O": 2.64, "Y–Cl": 3.13}, "neighbours": {"Ra1": "9 O (1 at 2.64, 4 at 3.13 and 4 at 3.16 Å)", "Ra2": "4 O at 2.82 Å and 5 Cl (4 at 3.32 and 1 at 3.43 Å)", "Y": "5 O (1 at 2.14 and 4 at 2.25 Å) and 1 Cl at 3.13 Å [YO₅Cl octahedron, uneven bonds, angles 82 to 98°]", "O1": "1 Y at 2.14 Å and 5 Ra (1 at 2.64 and 4 at 3.16 Å)", "O2": "2 Y at 2.25 Å (163° apart) and 4 Ra (2 at 2.82 and 2 at 3.13 Å)", "Cl": "1 Y at 3.13 Å and 5 Ra (4 at 3.32 and 1 at 3.43 Å)"}, "shortest_distances_of_other_pairs_Å": {"Ra–Y": 3.66, "Ra–Ra": 3.94}, "lowest_mixture_of_other_formulas": [{"formula": "Ra3Y2O5Cl2", "space_group": "I4/mmm", "share_of_atoms": 0.857, "formation_energy_eV_per_atom": -3.257, "structure_is_by_analogy": true}, {"formula": "RaO", "space_group": "Fm-3m", "share_of_atoms": 0.143, "formation_energy_eV_per_atom": -2.527, "structure_is_by_analogy": true}], "energy_above_that_mixture_meV_per_atom": -13}, "notes_on_the_results": {"notes": ["Through its 9 O, Ra1 shares faces with 5 Ra and 4 Y, edges with 4 Ra, and corners with 8 Ra and 1 Y. Through its 4 O and 5 Cl, Ra2 shares faces with 5 Ra and 4 Y, edges with 4 Ra, and corners with 8 Ra and 1 Y. Through its 5 O and 1 Cl, Y shares faces with 8 Ra, and corners with 2 Ra and 4 Y (Y–O–Y 163°).", "The relaxed crystal is itself among the listed phases, one built by analogy with a form of Ba₂YO₃Cl.", "No moments survive from a start with parallel spins.", "The band gap is indirect, from M to Γ. The least direct gap lies at Γ."]}, "run_times": {"relaxation_and_ground_state": ["The learned potential PET-MAD, first guess at the structure, which DFT may not use (14 atoms): 14 s on 4 vCPUs (AMD EPYC).", "r²SCAN single point, 3 runs (14 atoms): from 19 s (32 k-points) to 43 s (32 k-points, spin-polarised) on 4 vCPUs (Intel Xeon), summing to 98 s.", "r²SCAN relaxation (14 atoms, 32 k-points, 6 steps): 88 s on 4 vCPUs (Intel Xeon).", "r²SCAN single point with band energies (14 atoms, 32 k-points, bands at 64 k-points): 17 s on 16 vCPUs (Intel Xeon).", "r²SCAN single point with band energies (14 atoms, 32 k-points, bands at 28 k-points): 29 s on 4 vCPUs (Intel Xeon).", "r²SCAN+SOC single point with band energies (14 atoms, 32 k-points, bands at 8 k-points): 54 s on 16 vCPUs (Intel Xeon).", "Together these used 34 vCPU-minutes."]}}